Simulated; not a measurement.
{"material": "amorphous Si₀.₇Ti₀.₃O₁.₂₂N₀.₅₂ on GaN", "family": "amorphous insulators on GaN and silicon carbide", "design": {"channel": "GaN", "host": "Si", "guest": "Ti", "share": 0.3, "nitrogen": 0.3}, "what": "one cell of amorphous Si₀.₇Ti₀.₃O₁.₂₂N₀.₅₂", "formula": "Ti13N22O53Si30", "method": "Quenched from the melt with the learned potential PET-MAD, which also gave the vibrations, and relaxed with its cell in r²SCAN (our DFT code). The gap with vibrations is from one snapshot, so its difference from the gap at rest is noisy. A gap is at Γ. It passes over one filled level for every 20 anions, and up to as many empty ones that are spread over fewer than ten atoms. The optical permittivity is from r²SCAN in VASP.", "check_against_measurements": {"summary": "Barriers for holes were compared with 18 photoemission values from three groups, mostly of simple oxides on GaN. A change of insulator within one group's values was 0.63 eV off, against 1.03 eV for predicting no change, but among the metal oxides alone it was hardly better than predicting no change. Barriers for electrons failed the same check (1.6 eV off, no better than no change), and oxynitrides, the interface's own dipole and the other properties are unchecked.", "properties": {"barrier for holes": {"bar": "missed, with an error in a change of 0.63 eV, where 0.5 was allowed and predicting no change gives 1.03", "least_change_taken_as_resolved": "0.65 eV"}}, "failed": {"barrier for electrons": "an error in a change of 1.63 eV, against a bar of 0.50 and 1.60 for predicting no change"}}, "known_limit": "Against 12 measured cases on GaN and SiC, ten of this method's conduction edges were within about 0.8 eV, as often high as low. MgO's was about 3 eV too low, and that of an oxide of Al and Ti 1.5 eV too high. So a change in the barrier for electrons between insulators was no better than predicting none.", "caveats": ["By our own rule, a cell is partly crystallised if its cations' strongest Bragg peak is over half a perfect crystal's. Glassy ones have 0.15 to 0.4 of it, and some lie between.", "The hybrid's gaps of these glasses can miss those of real films by about 2 eV either way. Silica's is 9.9 eV against a measured 8.9 (Afanas'ev and Stesmans, 2000), and MgO's barriers on GaN are 2.3 eV for holes and 0.1 for electrons, against a measured 1.2 and 2.8 (Supardan and colleagues, 2019)."], "quench_ps": 13.8, "partly_crystallised": false, "density_g_cm3": 2.611, "optical_permittivity_zz": 3.055, "gap_ev": {"r2scan": 2.84, "hse06": 3.969, "dielectric_dependent_pbe0": 5.466, "dielectric_dependent_pbe0_with_vibrations": 5.365}, "cations": {"Si": {"anions_around": 3.967, "median_bond_angstrom": 1.644}, "Ti": {"anions_around": 4.846, "median_bond_angstrom": 1.907}}, "largest_force_left_ev_angstrom": 0.035, "structure_from_learned_potential": {"lattice_angstrom": [[11.864, 0.0, 0.0], [0.0, 11.864, 0.0], [0.0, 0.0, 11.864]], "sites_fractional": [["Si", 0.0291, 0.1312, 0.4947], ["O", 0.8033, 0.6171, 0.3842], ["Si", 0.3451, 0.4345, 0.8435], ["N", 0.2867, 0.316, 0.1959], ["N", 0.4222, 0.6912, 0.0649], ["N", 0.694, 0.0134, 0.5758], ["O", 0.2089, 0.2451, 0.3931], ["Si", 0.0189, 0.1771, 0.0893], ["O", 0.6105, 0.8361, 0.0287], ["Si", 0.1651, 0.2875, 0.2675], ["N", 0.5707, 0.3504, 0.6829], ["O", 0.4159, 0.4447, 0.3515], ["N", 0.491, 0.1118, 0.6697], ["N", 0.8869, 0.8004, 0.4838], ["Ti", 0.8412, 0.9538, 0.5724], ["O", 0.8756, 0.4179, 0.4325], ["O", 0.8933, 0.2325, 0.0679], ["O", 0.4149, 0.921, 0.9928], ["O", 0.0989, 0.2222, 0.5755], ["O", 0.8135, 0.0236, 0.4069], ["O", 0.8468, 0.6979, 0.0597], ["O", 0.2149, 0.4306, 0.8895], ["O", 0.0375, 0.6304, 0.3954], ["N", 0.6191, 0.5865, 0.9767], ["O", 0.5771, 0.5973, 0.7411], ["Si", 0.8312, 0.4897, 0.6886], ["Ti", 0.3746, 0.1649, 0.1725], ["O", 0.2042, 0.934, 0.037], ["Si", 0.4798, 0.8267, 0.0652], ["Si", 0.2847, 0.5151, 0.6006], ["Ti", 0.108, 0.5414, 0.283], ["O", 0.0908, 0.9471, 0.2311], ["Ti", 0.4344, 0.2777, 0.7118], ["O", 0.7151, 0.1425, 0.1778], ["O", 0.0348, 0.7555, 0.6574], ["O", 0.1677, 0.0061, 0.6465], ["Si", 0.5885, 0.1403, 0.2347], ["Si", 0.7444, 0.8615, 0.8083], ["O", 0.4949, 0.0606, 0.1768], ["N", 0.8276, 0.8438, 0.6895], ["O", 0.2259, 0.8189, 0.7428], ["Si", 0.2118, 0.291, 0.5214], ["Si", 0.1452, 0.0584, 0.2873], ["O", 0.8215, 0.9209, 0.9044], ["Ti", 0.7358, 0.485, 0.4202], ["O", 0.1052, 0.2505, 0.0146], ["N", 0.0633, 0.3892, 0.2946], ["N", 0.8844, 0.3476, 0.6897], ["Si", 0.1443, 0.8664, 0.1365], ["N", 0.3718, 0.454, 0.7021], ["Si", 0.9388, 0.332, 0.3493], ["N", 0.6594, 0.84, 0.35], ["O", 0.9217, 0.1337, 0.8202], ["Si", 0.182, 0.9456, 0.7688], ["Si", 0.5638, 0.7603, 0.2787], ["Si", 0.4634, 0.5577, 0.412], ["Ti", 0.9832, 0.2262, 0.7137], ["Si", 0.9176, 0.6912, 0.3886], ["Si", 0.7052, 0.0996, 0.4595], ["N", 0.4623, 0.6742, 0.3329], ["O", 0.6924, 0.3495, 0.1033], ["Si", 0.2089, 0.9614, 0.519], ["Si", 0.9049, 0.74, 0.6229], ["Si", 0.6746, 0.5991, 0.8418], ["O", 0.2722, 0.0149, 0.8452], ["O", 0.1918, 0.8238, 0.5214], ["O", 0.2157, 0.6256, 0.641], ["O", 0.0158, 0.5958, 0.1726], ["N", 0.3719, 0.2896, 0.8527], ["O", 0.6077, 0.1027, 0.3671], ["O", 0.7267, 0.2255, 0.5096], ["N", 0.1144, 0.0355, 0.4308], ["O", 0.6388, 0.9472, 0.7796], ["N", 0.2631, 0.5501, 0.2298], ["O", 0.2788, 0.0752, 0.2583], ["N", 0.0847, 0.1733, 0.22], ["O", 0.8437, 0.3049, 0.2583], ["O", 0.1163, 0.2503, 0.7876], ["Si", 0.4848, 0.565, 0.0257], ["N", 0.782, 0.5179, 0.8137], ["Ti", 0.9468, 0.0096, 0.9023], ["Ti", 0.5337, 0.498, 0.6377], ["Ti", 0.7245, 0.2928, 0.6513], ["O", 0.0402, 0.797, 0.083], ["O", 0.3258, 0.2218, 0.5827], ["O", 0.4147, 0.5206, 0.9178], ["Ti", 0.207, 0.277, 0.9042], ["O", 0.6561, 0.4381, 0.2975], ["O", 0.32, 0.1278, 0.0262], ["O", 0.395, 0.5714, 0.5324], ["O", 0.9987, 0.0506, 0.0401], ["O", 0.9606, 0.2121, 0.4118], ["O", 0.0612, 0.9416, 0.8303], ["N", 0.516, 0.262, 0.2215], ["O", 0.2305, 0.7864, 0.2045], ["O", 0.6458, 0.6876, 0.1932], ["Si", 0.6235, 0.0565, 0.6965], ["Si", 0.9526, 0.7106, 0.139], ["O", 0.5825, 0.5342, 0.4786], ["N", 0.207, 0.426, 0.5318], ["Ti", 0.7977, 0.8748, 0.3471], ["N", 0.344, 0.9937, 0.4998], ["Si", 0.3893, 0.0937, 0.5762], ["O", 0.7086, 0.7376, 0.8539], ["Si", 0.5859, 0.3827, 0.1888], ["Si", 0.7853, 0.2579, 0.146], ["Ti", 0.6931, 0.7073, 0.0491], ["Si", 0.3588, 0.4377, 0.2233], ["N", 0.4774, 0.469, 0.1368], ["O", 0.9431, 0.0833, 0.5938], ["O", 0.9071, 0.7659, 0.2655], ["O", 0.8846, 0.6055, 0.6267], ["Si", 0.1693, 0.7514, 0.6369], ["O", 0.6973, 0.1661, 0.7371], ["O", 0.475, 0.8408, 0.2045], ["Ti", 0.347, 0.6888, 0.2092], ["Si", 0.3065, 0.0005, 0.9777], ["O", 0.7298, 0.4597, 0.5918]]}, "structure_after_r2scan": {"lattice_angstrom": [[11.715, 0.052, -0.024], [0.052, 11.838, 0.281], [-0.024, 0.281, 12.025]], "sites_fractional": [["Si", 0.0298, 0.1284, 0.499], ["O", 0.798, 0.6186, 0.3868], ["Si", 0.35, 0.431, 0.8425], ["N", 0.284, 0.3182, 0.1967], ["N", 0.4206, 0.6944, 0.0555], ["N", 0.691, 0.0108, 0.5729], ["O", 0.2092, 0.2502, 0.3965], ["Si", 0.0171, 0.1796, 0.0915], ["O", 0.6112, 0.835, 0.0168], ["Si", 0.1623, 0.2891, 0.2699], ["N", 0.5736, 0.3465, 0.681], ["O", 0.4127, 0.4418, 0.3528], ["N", 0.4924, 0.1105, 0.6718], ["N", 0.8855, 0.7986, 0.4817], ["Ti", 0.84, 0.9511, 0.5704], ["O", 0.8729, 0.4149, 0.4321], ["O", 0.8931, 0.2427, 0.0716], ["O", 0.4158, 0.9307, 0.9899], ["O", 0.0986, 0.2185, 0.5769], ["O", 0.8122, 0.0243, 0.4066], ["O", 0.847, 0.7044, 0.0564], ["O", 0.2173, 0.4226, 0.8847], ["O", 0.0358, 0.6299, 0.3941], ["N", 0.6185, 0.5828, 0.974], ["O", 0.5795, 0.5931, 0.7401], ["Si", 0.8328, 0.4861, 0.6887], ["Ti", 0.3705, 0.1688, 0.1711], ["O", 0.2033, 0.944, 0.0436], ["Si", 0.4802, 0.828, 0.056], ["Si", 0.2837, 0.5136, 0.6026], ["Ti", 0.105, 0.5434, 0.2842], ["O", 0.0922, 0.9476, 0.2391], ["Ti", 0.4374, 0.274, 0.715], ["O", 0.7146, 0.1459, 0.1774], ["O", 0.0377, 0.7546, 0.6585], ["O", 0.1714, 0.0048, 0.6484], ["Si", 0.5871, 0.1436, 0.2342], ["Si", 0.7499, 0.8551, 0.8057], ["O", 0.4936, 0.0666, 0.1754], ["N", 0.8284, 0.8373, 0.6855], ["O", 0.2269, 0.8165, 0.7513], ["Si", 0.2101, 0.2928, 0.5228], ["Si", 0.1442, 0.059, 0.2921], ["O", 0.826, 0.9151, 0.8988], ["Ti", 0.7322, 0.4838, 0.4206], ["O", 0.1048, 0.2495, 0.0126], ["N", 0.0595, 0.3909, 0.2945], ["N", 0.886, 0.3434, 0.6867], ["Si", 0.1424, 0.873, 0.1419], ["N", 0.376, 0.4515, 0.702], ["Si", 0.9356, 0.3315, 0.3502], ["N", 0.6586, 0.8424, 0.3397], ["O", 0.9236, 0.1315, 0.8221], ["Si", 0.183, 0.9443, 0.7723], ["Si", 0.5649, 0.7593, 0.2717], ["Si", 0.4585, 0.5547, 0.4099], ["Ti", 0.9899, 0.225, 0.7173], ["Si", 0.9139, 0.6914, 0.3893], ["Si", 0.7028, 0.1011, 0.4579], ["N", 0.4624, 0.671, 0.3252], ["O", 0.6904, 0.3587, 0.1065], ["Si", 0.2147, 0.9626, 0.5237], ["Si", 0.908, 0.7363, 0.6208], ["Si", 0.6776, 0.5929, 0.8413], ["O", 0.2697, 0.0185, 0.8458], ["O", 0.2016, 0.8247, 0.531], ["O", 0.2207, 0.6237, 0.6505], ["O", 0.0135, 0.6016, 0.1737], ["N", 0.3821, 0.2873, 0.8556], ["O", 0.6049, 0.1036, 0.3658], ["O", 0.7232, 0.226, 0.5055], ["N", 0.1158, 0.0353, 0.4347], ["O", 0.6408, 0.9398, 0.7771], ["N", 0.26, 0.5515, 0.2303], ["O", 0.279, 0.077, 0.2609], ["N", 0.082, 0.1757, 0.2228], ["O", 0.8395, 0.3037, 0.2616], ["O", 0.126, 0.2427, 0.7873], ["Si", 0.4816, 0.5668, 0.0205], ["N", 0.7848, 0.5107, 0.8122], ["Ti", 0.9484, 0.0076, 0.9089], ["Ti", 0.5375, 0.4978, 0.637], ["Ti", 0.7259, 0.2882, 0.6462], ["O", 0.0352, 0.8103, 0.0878], ["O", 0.3264, 0.2239, 0.586], ["O", 0.4118, 0.5192, 0.9169], ["Ti", 0.2128, 0.2696, 0.9069], ["O", 0.6533, 0.4403, 0.2985], ["O", 0.3145, 0.1357, 0.0226], ["O", 0.3893, 0.5709, 0.5268], ["O", 0.9916, 0.0542, 0.0465], ["O", 0.9596, 0.2105, 0.4149], ["O", 0.0627, 0.9408, 0.8359], ["N", 0.5134, 0.2657, 0.2212], ["O", 0.2298, 0.7848, 0.2033], ["O", 0.6474, 0.6878, 0.1888], ["Si", 0.6258, 0.0518, 0.6943], ["Si", 0.9488, 0.7181, 0.1406], ["O", 0.5787, 0.5293, 0.4774], ["N", 0.202, 0.4271, 0.5381], ["Ti", 0.7971, 0.8804, 0.343], ["N", 0.349, 0.0, 0.501], ["Si", 0.3907, 0.0964, 0.5785], ["O", 0.715, 0.7302, 0.8533], ["Si", 0.5837, 0.388, 0.1914], ["Si", 0.7842, 0.2638, 0.1484], ["Ti", 0.6918, 0.7037, 0.0447], ["Si", 0.3564, 0.4382, 0.2253], ["N", 0.4732, 0.4755, 0.1384], ["O", 0.9424, 0.075, 0.5949], ["O", 0.9018, 0.768, 0.2643], ["O", 0.8899, 0.6013, 0.6252], ["Si", 0.1745, 0.7506, 0.6457], ["O", 0.7051, 0.1575, 0.7306], ["O", 0.4759, 0.8393, 0.1925], ["Ti", 0.3472, 0.6859, 0.2009], ["Si", 0.3041, 0.0084, 0.9774], ["O", 0.7298, 0.4614, 0.5928]]}, "run_times": ["r²SCAN and HSE06 on the channel's crystal in our DFT code (4 atoms): 11 s on 16 vCPUs (Intel Xeon).", "melt, quench and vibrations of the glass with PET-MAD, 6 runs (118 atoms): 959 to 1,704 s each on 4 vCPUs (Intel Xeon).", "r²SCAN relaxation of the glass in our DFT code, 6 runs (118 atoms): 251 to 644 s each on 16 vCPUs (Intel Xeon).", "levels of the glass in our DFT code, once with HSE06 and twice with dielectric-dependent PBE0, 6 runs (118 atoms): 392 to 620 s each on 16 vCPUs (Intel Xeon).", "melt and quench of the insulator on the channel with PET-MAD, 10 runs (302 atoms): 765 to 1,683 s each on 16 vCPUs (AMD EPYC, Intel Xeon).", "r²SCAN relaxation of the stack in our DFT code, 10 runs (392 atoms): 387 to 962 s each on 16 vCPUs (Intel Xeon)."]}